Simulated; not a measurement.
{"formula": "KEuPSe4", "space_group": "P2_1/m", "property": "relaxed structure and ground state", "method": {"name": "BLYP", "program": "dft", "in_general": "The crystal is relaxed with density functional theory in a plane-wave PAW code, using BLYP, a GGA functional, with spin. DFT starts from a learned potential's guess (PET-MAD or PET-OMat) where that lies near the starting structure, and from the starting structure too where the guess goes far. A few collinear magnetic orders are tried wherever a moment survives, and the relaxation keeps the starting symmetry unless such an order lowers it. All this is at 0 K, for perfectly ordered crystals, without zero-point energy, spin–orbit coupling, a Hubbard U or long-range dispersion forces."}, "notes": ["Eu's 4f electrons are in the valence. Functionals often place such levels poorly, and we haven't tested BLYP on them."], "values": {"volume_Å3_per_atom": 33.42, "density_g_per_cm3": 3.82, "formation_energy_eV_per_atom": -1.004, "band_gap_eV": 0.13, "least_direct_gap_eV": 0.13, "magnetic_order": "antiferromagnetic", "net_spin_moment_μB_per_formula_unit": 0.0, "largest_atomic_spin_moment_μB": 6.8}, "structure": {"cell": {"a": 7.195, "b": 7.181, "c": 9.428, "beta": 106.14}, "sites": [["K", "2e", 0.2602, 0.25, 0.4437], ["Eu", "2e", 0.2643, 0.25, 0.9484], ["P", "2e", 0.713, 0.25, 0.8168], ["Se", "2e", 0.8867, 0.25, 0.0563], ["Se", "2e", 0.9073, 0.25, 0.6658], ["Se", "4f", 0.5099, 0.4994, 0.7758]], "relaxed_in": "BLYP", "starting_structure": "a measured one from the Crystallography Open Database", "before_relaxation": {"space_group": "P2_1/m", "cell": {"a": 6.847, "b": 6.952, "c": 9.044, "beta": 107.68}, "sites": [["K", "2e", 0.2265, 0.25, 0.4305], ["Eu", "2e", 0.2713, 0.25, 0.9525], ["P", "2e", 0.6985, 0.25, 0.8037], ["Se", "2e", 0.8702, 0.25, 0.0529], ["Se", "2e", 0.9007, 0.25, 0.655], ["Se", "4f", 0.4951, 0.5018, 0.7558]]}}, "measured": ["Measured at 173 K: a = 6.847 Å, b = 6.952 Å, c = 9.044 Å and β = 107.68° (Aitken et al., Inorganic Chemistry, 2000; COD 4320829). The relaxed volume is 14.1% larger. In the measured cell, the relaxed fractional coordinates put every atom within 0.23 Å of its measured place."], "notes_on_the_results": {"notes": ["Relaxed KEuPSe₄: space group P2_1/m, 14 atoms in the primitive cell, 33.42 Å³ per atom, 3.82 g/cm³", "Neighbours: K has 8 Se at 3.49 to 3.89 Å [1 more Se at 4.54 Å]. Eu has 8 Se (6 at 3.14 to 3.25 and 2 at 3.75 Å) [1 more Se at 4.31 Å]. P has 4 Se (2 at 2.26 and 2 at 2.28 Å). Se1 has 1 P at 2.26 Å, 3 Eu (1 at 3.16 and 2 at 3.75 Å) and 1 K at 3.89 Å. Se2 has 1 P at 2.26 Å, 1 Eu at 3.14 Å and 3 K (1 at 3.71 and 2 at 3.84 Å). Se3 has 1 P at 2.28 Å, 2 Eu at 3.21 and 3.25 Å and 2 K at 3.49 and 3.62 Å. The shortest Eu–P distance is 3.77 Å and K–P 4.08 Å.", "DFT ends in this structure both from the starting structure and from a learned potential's guess.", "Formation energy: −1.004 eV per atom, from bcc K (space group Im-3m), bcc Eu (space group Im-3m, antiferromagnetic in BLYP), black P (space group Cmce; measured enthalpies usually start from red P or else from white P, which lies higher) and trigonal Se (space group P3_121).", "Magnetism: antiferromagnetic, with no net moment. Spins are opposed in half of the Eu–Eu pairs at 4.85 Å and in half at 5.51 Å. The spins form alternating (110) layers, 5.0 Å apart. The pairs that Se bridges at over 140° are Eu–Se–Eu at 7.18 Å (147°), all opposed. The moments within atomic spheres, whose radii are about 0.4 of each atom's shortest bond and so grow with it, are Eu ±6.80 μB.", "This is the lowest state found from ten collinear starts. On the structure relaxed from parallel spins, rougher runs with fewer k-points give the states these energies in meV per Eu, by the share of Eu–Eu pairs that are opposed: this order (half at 4.85 Å, half at 5.51 Å, all at 7.19 Å and half at 9.00 Å), −2.4; half at 4.85 Å, half at 5.51 Å, half at 7.19 Å and half at 9.00 Å, −2.2; none at 4.85 Å, all at 5.51 Å, half at 7.19 Å and none at 9.00 Å, −1.9; none at 4.85 Å, all at 5.51 Å, half at 7.19 Å and all at 9.00 Å, −1.9; parallel, 0. With the full k-points, and relaxed only where that promised a gain, this state lies 2.6 meV per Eu below parallel spins. Relaxing this order promised next to no gain, so its structure is the one to which the parallel start relaxed. The list leaves out further states, from −1.6 up.", "Band gap (BLYP): 0.13 eV, direct. That is in the zone of the magnetic cell, which is twice as large as the crystal's primitive cell and folds its bands."]}, "run_times": {"this_calculation": ["BLYP single point, 2 runs (14 atoms, 24 k-points, spin-polarised): 21 to 22 s each on 4 vCPUs (Intel Xeon).", "BLYP single point, 17 runs (spin-polarised): from 7 s (14 atoms, 80 k-points, light settings) to 59 s (14 atoms, 192 k-points) on 16 vCPUs, summing to 6.8 min.", "BLYP relaxation, 3 runs (14 atoms, spin-polarised): from 17 s (36 k-points, 2 steps) to 72 s (96 k-points, 7 steps) on 16 vCPUs (AMD EPYC), summing to 2.0 min.", "BLYP single point with band energies, 3 runs (28 atoms, 96 k-points, spin-polarised): from 53 s (bands at 17 k-points) to 3.2 min (bands at 137 k-points) on 16 vCPUs (AMD EPYC), summing to 5.7 min.", "Together these used 3.9 vCPU-hours."]}}